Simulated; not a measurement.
{"formula": "Hf2CoPt", "space_group": "Cmcm", "property": "altermagnetism and spin splitting", "method": {"name": "r²SCAN", "program": "dft", "known_error": "Its classing of a given order agreed with a second analysis for all 137 antiferromagnets in our tests, so it is as sure as the calculated order and structure."}, "notes": ["The values leave out spin–orbit coupling.", "The remaining notes are on the crystal's structure and ground state.", "r²SCAN puts the magnetic metals Cr, Fe and Co too low in energy beside many of their compounds, so one that has been made can seem unstable, most of all where that element is among its competing phases.", "r²SCAN can give a metal moments that are too large, or that the real one lacks, and can choose the wrong order."], "caution": "The crystal's structure or ground state is in some doubt; see the notes after the results.", "values": {"is_altermagnet": false, "largest_spin_moment_within_a_sphere_μB": 1.55}, "structure": {"cell": {"a": 3.269, "b": 19.401, "c": 4.411}, "sites": [["Hf", "4c", 0, 0.0551, 0.25], ["Hf", "4c", 0, 0.8102, 0.25], ["Co", "4c", 0, 0.4367, 0.25], ["Pt", "4c", 0, 0.6671, 0.25]], "relaxed_in": "r²SCAN", "starting_structure": "a calculated one from the Alexandria database"}, "ground_state": {"method": "r²SCAN", "program": "dft", "energy_above_hull_meV_per_atom": 50, "magnetic_order": "antiferromagnetic", "kind_of_order_is_decided_in_this_method": false}, "notes_on_the_results": {"notes": ["In the calculated order, spins are parallel out to 7.32 Å, and opposed in all of the Co–Co pairs at 7.75 Å and in none at 7.78 Å. The real crystal's pattern can be another.", "It isn't an altermagnet, since a translation takes one spin's atoms to the other's, which makes the two spins' bands the same at every k-point. None of the orders that were searched is one.", "The remaining notes are on the crystal's structure and ground state.", "The magnetic order is undecided, since the lowest states are too close to rank with confidence."]}}